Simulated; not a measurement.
{"formula": "Ca8AsP3Br4", "space_group": "R-3m", "property": "relaxed structure and formation energy", "method": {"name": "r²SCAN+rVV10", "program": "dft"}, "notes": ["A learned potential took the relaxation's first steps, and DFT finished it. No distortion of lower symmetry was looked for, except any that an order of spins or orbitals brings, so the crystal may be unstable against one.", "The hull is built from a list of measured and predicted phases of these elements, in the same method. Most of those were relaxed by a learned potential and then loosely by DFT, which in a few left the potential's cell as it was.", "A label such as Ca1 counts that element's sites, in the structure's order.", "Our list of phases has no other structure of this formula, so none was compared.", "The gap in r²SCAN+rVV10 is typically 20 to 30% too narrow, by our tests."], "caution": "Some of these results are doubtful; see the notes after them.", "structure": {"cell": {"a": 8.455, "c": 20.892}, "sites": [["Ca", "6c", 0, 0, 0.2648], ["Ca", "18h", 0.1648, 0.8352, 0.5977], ["As", "3a", 0, 0, 0], ["P", "9e", 0.5, 0, 0], ["Br", "3b", 0, 0, 0.5], ["Br", "9d", 0.5, 0, 0.5]], "relaxed_in": "r²SCAN+rVV10", "before_relaxation": {"source": "a calculated one from the Alexandria database", "space_group": "R-3m", "cell": {"a": 8.519, "c": 21.266}, "sites": [["Ca", "6c", 0, 0, 0.2659], ["Ca", "18h", 0.1645, 0.8355, 0.5987], ["As", "3a", 0, 0, 0], ["P", "9e", 0.5, 0, 0], ["Br", "3b", 0, 0, 0.5], ["Br", "9d", 0.5, 0, 0.5]]}}, "values": {"formation_energy_eV_per_atom": -1.805, "energy_above_hull_meV_per_atom": 4, "cohesive_energy_eV_per_atom": 4.14, "band_gap_eV": 1.76, "density_g_per_cm3": 3.11, "volume_Å3_per_atom": 26.95, "magnetic_order": "none", "dimensions_of_bonding": 3, "is_polar": false, "nearest_neighbours_Å": {"Ca–P": 2.82, "Ca–As": 2.86, "Ca–Br": 3.16}, "neighbours": {"Ca1": "3 P at 2.83 Å and 3 Br at 3.19 Å [CaP₃Br₃ octahedron, angles 83 to 97°]", "Ca2": "2 P at 2.82 Å, 1 As at 2.86 Å and 3 Br (1 at 3.16 and 2 at 3.19 Å) [CaP₂AsBr₃ octahedron, angles 83 to 97°]", "As": "6 Ca at 2.86 Å", "P": "6 Ca (4 at 2.82 and 2 at 2.83 Å)", "Br1": "6 Ca at 3.16 Å", "Br2": "6 Ca at 3.19 Å"}, "shortest_distances_of_other_pairs_Å": {"Ca–Ca": 3.75}, "lowest_mixture_of_other_formulas": [{"formula": "Ca2PBr", "space_group": "R-3m", "share_of_atoms": 0.75, "formation_energy_eV_per_atom": -1.808, "structure_is_by_analogy": true}, {"formula": "Ca2AsBr", "space_group": "C2/c", "share_of_atoms": 0.25, "formation_energy_eV_per_atom": -1.813, "structure_is_by_analogy": true}], "energy_above_that_mixture_meV_per_atom": 4}, "notes_on_the_results": {"notes": ["Through its 3 P and 3 Br, Ca1 shares edges with 12 Ca, and corners with 6 Ca (Ca–P/Br–Ca 180°). Through its 1 As, 2 P and 3 Br, Ca2 shares edges with 12 Ca, and corners with 6 Ca (Ca–P/As/Br–Ca 180°).", "The formation energy is relative to fcc Ca, grey As, black P (measured enthalpies usually start from red P or else from white P, which lies higher) and solid Br₂.", "No moments survive from a start with parallel spins.", "Whether the band gap is direct is left open, since the calculated cell is nearly 4 copies of a smaller one, whose bands it folds together."], "on_the_method": {"known_error": "On compounds with a large volume per atom in our tests, it missed measured formation enthalpies by 0.06 eV per atom and volumes by 1.7% on average. Its competing phases and elements may have used any of our builds. Put on one zero, their energies agreed within 0.13 meV per atom in nine of ten, but about one magnetic run in fifty ended in another state."}}, "run_times": {"relaxation_and_ground_state": ["The learned potential PET-MAD, first guess at the structure, which DFT may not use (16 atoms): 13 s on 4 vCPUs (Intel Xeon).", "r²SCAN+rVV10 single point, 2 runs (16 atoms): 9 s (98 k-points) and 10 s (3×3×3 k-mesh, spin-polarised) on 4 vCPUs (AMD EPYC).", "r²SCAN+rVV10 relaxation (16 atoms, 3×3×3 k-mesh, 5 steps): 9 s on 16 vCPUs (Intel Xeon).", "r²SCAN+rVV10 single point with band energies (16 atoms, 3×3×3 k-mesh, bands at 35 k-points): 8 s on 16 vCPUs (AMD EPYC).", "r²SCAN+rVV10 single point with band energies (16 atoms, 3×3×3 k-mesh, bands at 3 k-points): 6 s on 4 vCPUs (AMD EPYC).", "Together these used 7.1 vCPU-minutes."]}}